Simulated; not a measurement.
{"formula": "C3H10N2O5", "space_group": "Pna2_1", "property": "Bader charges", "method": {"name": "r²SCAN+rVV10, with Bader's analysis of the density", "program": "our DFT code", "known_error": "In our tests on over 100 crystals, our DFT code's and VASP's mean charges of an element differed by 0.01 e in the median, and by about 0.3 e at most, in perchlorates, where our DFT code's match a calculation with all the electrons."}, "notes": ["Sites are numbered by element in the order of the structure's list, and are given only where an element's atoms differ by 0.05 e or more.", "A Bader charge is not an oxidation state: in a salt it's usually smaller, and in an alloy it also counts how the atoms share the space.", "Our own script averages the atoms' charges, and gives any maximum of the density on a bond between two like atoms of a non-metal or metalloid to those atoms.", "The remaining notes are on the crystal's structure and ground state.", "In a crystal of molecules, the gap in r²SCAN+rVV10 was typically 35 to 45% narrower than by G₀W₀ in our tests."], "values": {"mean_charges_e": {"C": 1.33, "H": 0.48, "O": -1.27, "N": -1.21}, "charges_of_unlike_sites_e": {"C1": 1.74, "C2": 0.53, "C3": 1.73, "H1": 0.51, "H2": 0.51, "H3": 0.62, "H4": 0.48, "H5": 0.53, "H6": 0.07, "H7": 0.52, "H8": 0.5, "H9": 0.52, "H10": 0.5, "O1": -1.29, "O2": -1.19, "O3": -1.28, "O4": -1.29, "O5": -1.28}, "mean_basin_volumes_Å3": {"C": 5.2, "H": 2.8, "O": 16.2, "N": 15.8}}, "structure": {"cell": {"a": 8, "b": 7.337, "c": 10.67}, "sites": [["C", "4a", 0.0089, 0.0511, 0], ["C", "4a", 0.136, 0.1603, 0.079], ["C", "4a", 0.2064, 0.5405, 0.5854], ["H", "4a", 0.0489, 0.6204, 0.9461], ["H", "4a", 0.0371, 0.6078, 0.2093], ["H", "4a", 0.0494, 0.0986, 0.2451], ["H", "4a", 0.1441, 0.809, 0.8903], ["H", "4a", 0.1619, 0.5984, 0.3364], ["H", "4a", 0.1667, 0.285, 0.0284], ["H", "4a", 0.1733, 0.6078, 0.8193], ["H", "4a", 0.1879, 0.7679, 0.2326], ["H", "4a", 0.2407, 0.1406, 0.4618], ["H", "4a", 0.2449, 0.5598, 0.1933], ["O", "4a", 0.0292, 0.0489, 0.8833], ["O", "4a", 0.0763, 0.209, 0.198], ["O", "4a", 0.0987, 0.0382, 0.5605], ["O", "4a", 0.1211, 0.5215, 0.4877], ["O", "4a", 0.1771, 0.4617, 0.6881], ["N", "4a", 0.1566, 0.6718, 0.905], ["N", "4a", 0.1569, 0.6327, 0.2421]], "relaxed_in": "r²SCAN+rVV10", "starting_structure": "a measured one from the Crystallography Open Database"}, "ground_state": {"method": "r²SCAN+rVV10", "program": "our DFT code", "energy_above_hull_meV_per_atom": 71, "magnetic_order": "none"}, "notes_on_the_results": {"notes": ["The remaining notes are on the crystal's structure and ground state.", "Its volume ends 6% smaller than in the measured structure from which it began. The calculation leaves out thermal and zero-point expansion."]}, "run_times": {"this_property": ["Our DFT code, r²SCAN+rVV10 single point with Bader charges (80 atoms, 72 k-points): 34 s on 16 vCPUs (AMD EPYC)."]}}